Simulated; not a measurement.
{"material": "amorphous Ta₆₇Si₃₃ oxide", "nominal_atomic_percent": {"O": 70.01, "Si": 9.9, "Ta": 20.09}, "how_its_cells_were_made": "The learned potential PET-MAD-S 1.6 cooled 6 melts of about 100 atoms (starting temperature 4200 to 4500 K) at 92 to 99 K/ps, with its pressure corrected to DFT's, to 45% of their starting temperature, and then to 300 K in a few ps. VASP, in r²SCAN+rVV10 without spin, then relaxed each glass's atoms and volume at 0 K. Springs kept the hot anions from pairing. So fast a quench leaves more disorder than a real glass has, and the composition may really crystallise or unmix.", "cells": 6, "density": {"method": "The volume that VASP's r²SCAN+rVV10 gave after the learned potential's quench.", "known_error": "It was 4% from the measured density (root mean square) in 45 oxide glasses and dense films.", "g_per_cm3": 5.79}, "thermal_conductivity": {"method": "Calculated by the harmonic theory of Allen and Feldman, in r²SCAN+rVV10 without spin, by our plane-wave PAW DFT code. That relaxed each cell's atoms again at its volume, to 0.003 eV/Å, and found its force constants by perturbation theory, at 500 eV and Γ. They were interpolated to 4×4×4 wavevectors, with the long-ranged forces of the Born charges. A mode's diffusivity sums its couplings to the others by the heat flux, and we gave that sum's delta function a Gaussian's standard deviation of 1.2 to 1.3 meV, which is four spacings of the lower half of the modes. The modes have Bose–Einstein statistics, and the structure is frozen at every temperature. Anharmonicity, the long free paths of sound waves, any electrons' heat and a film's interfaces are left out.", "known_error": "It usually reads low, and it failed its check on films. For about 55 bulk oxide glasses at room temperature, it gave a median 0.8 of the measured value, and 0.65 to 1.1 for eight in ten. About a quarter of those were measured as diffusivities, which we multiplied by our own heat capacities. For 19 oxide and nitride films the median was 0.8 too, but that range was 0.5 to 1.6, and it predicted the changes between one laboratory's films no better than assuming none. In–Zn and In–Ga–Zn oxides read 0.45 to 0.75, and no oxide of Hf or Zr could be checked. Other temperatures are nearly unchecked, and the cold values can be much lower still, as Si₃N₄'s was at 100 K.", "numerical_tests": "In tests on three to fourteen oxide cells each, other k-points, a higher cutoff or HSE06 moved the value at 300 K by under 2%. Twice the atoms moved Al₂O₃'s by 2%, and SiO₂'s by −1 ± 8%. VASP's force constants, with our own sum, agreed within 3% in two cells.", "cautions": ["Some of these results are doubtful; see the notes after them."], "at_300_k_w_per_m_k": 0.601, "its_standard_error_over_the_cells": 0.02, "by_cell_at_300_k_w_per_m_k": {"1": 0.555, "2": 0.681, "3": 0.59, "4": 0.572, "5": 0.593, "6": 0.614}, "thermal_diffusivity_at_300_k_mm2_per_s": 0.303, "by_temperature_w_per_m_k": {"100 K": 0.32, "150 K": 0.424, "200 K": 0.499, "250 K": 0.556, "300 K": 0.601, "400 K": 0.664, "500 K": 0.704, "600 K": 0.729}, "notes_on_the_results": {"cautions": ["In cell 4, some interpolated modes away from Γ are imaginary, and are left out."]}}, "minimum_thermal_conductivity": {"method": "Cahill and Pohl's formula, for comparison, with the speeds of sound from Voigt's averages of VASP's r²SCAN+rVV10 elastic constants. For those a learned potential proposed how the ions follow a strain.", "known_error": "For about 75 oxides and nitrides, the value at 300 K was a median 1.0 times the measured one, and 0.7 to 1.6 for eight in ten. Such cells' Young's moduli average about a fifth under the measured ones, so the speeds are probably a tenth low.", "longitudinal_and_transverse_speeds_km_per_s": [4.04, 2.34], "at_300_k_w_per_m_k": 0.76, "at_high_temperature_w_per_m_k": 0.82}, "thermodynamics": {"method": "Our harmonic sums over the same r²SCAN+rVV10 modes of our DFT code, at constant volume.", "known_error": "They weren't checked against measurements. They leave out anharmonicity, expansion, the glass transition and the configurational entropy.", "heat_capacity_j_per_g_k": {"100 K": 0.142, "150 K": 0.21, "200 K": 0.265, "250 K": 0.308, "300 K": 0.342, "400 K": 0.39, "500 K": 0.42, "600 K": 0.439}, "vibrational_entropy_at_300_k_j_per_k_and_mole_of_atoms": 18.4, "zero_point_energy_mev_per_atom": 81.8}, "vibrations": {"method": "Our sums over the same harmonic r²SCAN+rVV10 modes and Allen–Feldman diffusivities of our DFT code, with the cells pooled. A participation ratio is 1 where all atoms share a mode's energy equally.", "known_error": "They weren't checked against measurements. In four cells of various glasses, VASP's wavenumbers agreed within about 5 cm⁻¹ (root mean square). So small a cell describes the lowest band poorly, and overstates a localised mode's participation ratio.", "columns": ["per cent of the modes", "their mean diffusivity in mm²/s", "per cent of the conductivity at 300 K", "their mean participation ratio at Γ", "per cent of the infrared intensity at Γ, by the Born charges of every cell"], "by_wavenumber_per_cm": {"0 to 100": [9.8, 0.545, 25.4, 0.25, 0.4], "100 to 200": [15.3, 0.353, 24.7, 0.36, 2.4], "200 to 300": [14.7, 0.295, 18.4, 0.39, 7.4], "300 to 400": [13.5, 0.249, 12.8, 0.34, 10.2], "400 to 500": [10.7, 0.161, 5.8, 0.26, 8.3], "500 to 600": [8.1, 0.133, 3.0, 0.17, 10.9], "600 to 700": [7.3, 0.182, 3.0, 0.16, 17.5], "700 to 800": [5.2, 0.285, 2.7, 0.18, 12.8], "800 to 900": [4.4, 0.329, 2.0, 0.19, 12.1], "900 to 1000": [4.8, 0.263, 1.3, 0.16, 9.1], "1000 to 1100": [4.6, 0.231, 0.9, 0.13, 6.4], "1100 to 1200": [1.4, 0.123, 0.1, 0.05, 2.4], "1200 to 1300": [0.1, 0.068, 0.0, 0.02, 0.2]}}, "dielectric_response": {"method": "Perturbation theory in r²SCAN+rVV10 by our DFT code, on a shifted 2×2×2 mesh, with the ions' part from the harmonic modes at Γ. One soft mode can dominate that part in a cell, so these are medians over every cell.", "known_error": "These weren't themselves checked against measurements. In 356 oxide cells both constants were a median 2% above those of a method in VASP, whose static constant erred by about 25% against measured oxides. That one was 1.6 to 1.8 times too high for five of nine films with much La or Zr, and only 0.4 to 0.6 of the four highest measured constants, those of Nb₂O₅, SrTa₂O₆, LaLuO₃ and a bismuth borate.", "electronic_dielectric_constant": 3.48, "static_dielectric_constant": 11.6, "mean_born_charges_e": {"O": -2.21, "Si": 3.94, "Ta": 5.76}}, "run_times": ["r²SCAN+rVV10 relaxation, perturbation theory with a field and Allen–Feldman sums in our DFT code, 6 runs (97 to 100 atoms): 503 to 675 s each on 16 vCPUs (AMD EPYC)."]}